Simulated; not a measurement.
{"formula": "CaEuBr4", "space_group": "P2/m", "property": "effective masses", "method": {"name": "r²SCAN+rVV10 without spin–orbit coupling or phonons, as the bare bands' conductivity masses, averaged over each edge's carriers at 300 K", "program": "The DFT code and BoltzTraP2 26.3.1", "known_error": "We have no test on magnets or on bands as narrow as its holes', whose masses depend strongly on the functional, and whose real carriers often hop as small polarons."}, "notes": ["The layers lie in the bc plane.", "A carrier's mass is the harmonic mean over directions.", "The distance to the next band is the least at one k-point, among the states within 0.1 eV of the edge.", "A density-of-states mass is that of one band with both spins which would hold as many carriers.", "Spin–orbit coupling on its heavy atoms can change the masses markedly.", "The moments are held in their order, which a real crystal may have lost at 300 K. Another order, even of nearly the same energy, can halve or double a heavy mass.", "Values are capped at 50 mₑ. A heavier mass is only rough, and the interpolation's noise can make it far too light.", "r²SCAN+rVV10 puts europium's filled 4f states too high, so the holes here may be theirs where a real crystal's aren't.", "Coordinates of k are in the reciprocal axes of the conventional cell.", "The remaining notes are on the crystal's structure and ground state.", "r²SCAN can make the volume of a compound of divalent Eu 5% too small.", "r²SCAN puts europium's filled 4f states too high, so the real gap may be much wider than r²SCAN's.", "r²SCAN+rVV10 can choose the wrong magnetic order, or give one to a crystal that really has none."], "caution": "Some of these results are doubtful; see the notes after them.", "structure": {"cell": {"a": 6.631, "b": 4.355, "c": 7.569, "beta": 112.23}, "sites": [["Ca", "1a", 0, 0, 0], ["Eu", "1f", 0, 0.5, 0.5], ["Br", "2m", 0.2543, 0, 0.7629], ["Br", "2n", 0.252, 0.5, 0.2399]], "relaxed_in": "r²SCAN+rVV10", "starting_structure": "a calculated one from the Alexandria database"}, "values": {"electron_mass_mₑ": 0.73, "electron_masses_by_direction_mₑ": {"along b": 0.55, "at 4° from the normal to the ab plane": 0.75, "at 4° from a": 1.1}, "electron_mass_within_layers_mₑ": 0.65, "electron_density_of_states_mass_mₑ": 0.74, "effective_density_of_conduction_states_at_300_K_per_cm3": 1.6e+19, "conduction_bottom_at": "Γ", "distance_to_the_next_conduction_band_of_its_spin_eV": 0.11, "distance_to_the_conduction_bottom_of_the_other_spin_eV": 0.31, "hole_mass_mₑ": 27, "hole_masses_by_direction_mₑ": {"along b": 9.8, "at 2° from [101]": "over 50", "at 10° from [10−1]": "over 50"}, "hole_mass_within_layers_mₑ": 19, "hole_density_of_states_mass_mₑ": 18, "effective_density_of_valence_states_at_300_K_per_cm3": 1.9e+21, "valence_top_at": "zone-boundary point k = (0.5, 0, 0)", "distance_to_the_next_valence_band_of_its_spin_eV": 0.0, "distance_to_the_valence_top_of_the_other_spin_eV": "over 3"}, "ground_state": {"method": "r²SCAN+rVV10", "program": "dft", "energy_above_hull_meV_per_atom": 35, "magnetic_order": "ferromagnetic", "kind_of_order_is_decided_in_this_method": false}, "notes_on_the_results": {"notes": ["The valence band comes within 0.02 eV of its top at Γ too.", "Holes, whose edge lies at the zone-boundary point k = (0.5, 0, 0): 9.85 mₑ along b, 160 at 2° from [101] and 500 at 10° from [10−1], with a harmonic mean of 27.3. Within the layers the mass runs from 9.85 mₑ along b to 260 along c, with a harmonic mean of 19.0, or 16.5 with the heavier counted as 50. Their band comes within 0.02 eV of that edge at Γ, where the gap counts as direct. Their density-of-states mass, that of one band with both spins which would hold as many carriers as all their valleys do, is 18.1 mₑ. At the edge's own wavevector, the next band of its spin lies 0.05 eV lower. Among the states within 0.1 eV of the edge, that vertical distance falls to zero. The other spin's edge lies about 3.43 eV lower.", "The gap of these bands, 1.20 eV, is well under HSE06's, 3.33, so their edges may be other states than the real ones, or have other shapes.", "The remaining notes are on the crystal's structure and ground state.", "The magnetic order is undecided, since the lowest states are too close to rank with confidence.", "The gap depends on the order: in r²SCAN+rVV10 and on the same k-points, another state, with opposed spins and no net moment, has a gap that is 0.11 eV wider."]}, "run_times": {"this_property": ["r²SCAN+rVV10 single point with band energies, 6 runs (6 atoms, 288 k-points, spin-polarised): from 12 s (bands at 1 k-point) to 27 s (bands at 320 k-points) on 16 vCPUs (Intel Xeon), summing to 2.0 min.", "BoltzTraP2, band interpolation and Boltzmann transport (6 atoms, 11 bands, 594 irreducible k-points): 8 s on 4 vCPUs (Intel Xeon).", "Together these used 33 vCPU-minutes."]}}